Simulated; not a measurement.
{"formula": "BaAgAu4In2", "space_group": "R-3m", "property": "Bader charges", "method": {"name": "r²SCAN, with Bader's analysis of the density", "program": "our DFT code", "known_error": "In our tests on over 100 crystals, our DFT code's and VASP's mean charges of an element differed by 0.01 e in the median, and by about 0.3 e at most, in perchlorates, where our DFT code's match a calculation with all the electrons."}, "notes": ["Sites are numbered by element in the order of the structure's list, and are given only where an element's atoms differ by 0.05 e or more.", "A Bader charge is not an oxidation state: in a salt it's usually smaller, and in an alloy it also counts how the atoms share the space.", "Our own script averages the atoms' charges, and gives any maximum of the density on a bond between two like atoms of a non-metal or metalloid to those atoms.", "Electrons between the atoms, as in an electride, count as an atom's unless the density has a maximum there.", "The values leave out spin–orbit coupling."], "values": {"mean_charges_e": {"Ba": 1.36, "Ag": 0.18, "Au": -0.71, "In": 0.66}, "charges_of_unlike_sites_e": {"Au1": -0.51, "Au2": -0.92}, "mean_basin_volumes_Å3": {"Ba": 27.6, "Ag": 16.0, "Au": 25.7, "In": 19.8}}, "structure": {"cell": {"a": 4.677, "c": 29.505}, "sites": [["Ba", "3a", 0, 0, 0], ["Ag", "3b", 0, 0, 0.5], ["Au", "6c", 0, 0, 0.1368], ["Au", "6c", 0, 0, 0.4033], ["In", "6c", 0, 0, 0.2365]], "relaxed_in": "r²SCAN", "starting_structure": "a calculated one from the Alexandria database"}, "ground_state": {"method": "r²SCAN", "program": "our DFT code", "energy_above_hull_meV_per_atom": 79, "magnetic_order": "none"}, "run_times": {"this_property": ["Our DFT code, r²SCAN single point with Bader charges (8 atoms, 578 k-points): 19 s on 4 vCPUs (AMD EPYC)."]}}